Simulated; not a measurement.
{"formula": "Fe3CoB4", "space_group": "Pm", "property": "magnetic moments under pressure", "method": {"name": "r²SCAN, from cells of slightly less and more volume with the shape and atoms relaxed, at 0 K", "program": "dft", "known_error": "In our tests of r²SCAN on three strongly magnetic metals, the net moment's fall with pressure was within 12% of the measured one in two of them, but three times too small in YFe₂, and in 29 crystals whose d ln m/d ln V was 1 or more, another meta-GGA found no magnetic order in half, and typically differed by a factor of two in the rest."}, "notes": ["The remaining notes are on the crystal's structure and ground state.", "r²SCAN puts the magnetic metals Cr, Fe and Co too low in energy beside many of their compounds, so one that has been made can seem unstable, most of all where that element is among its competing phases.", "r²SCAN can give a metal moments that are too large, or that the real one lacks, and can choose the wrong order."], "values": {"log_moment_slope_with_log_volume": 2.15, "hydrostatic_bulk_modulus_GPa": 235}, "structure": {"cell": {"a": 4.012, "b": 2.949, "c": 5.389, "beta": 90.88}, "sites": [["Fe", "1a", 0, 0, 0], ["Fe", "1a", 0.2509, 0, 0.5112], ["Fe", "1b", 0.4905, 0.5, 0.8672], ["Co", "1b", 0.751, 0.5, 0.3609], ["B", "1a", 0.498, 0, 0.1586], ["B", "1a", 0.7544, 0, 0.6405], ["B", "1b", 0.2572, 0.5, 0.2259], ["B", "1b", 0.9825, 0.5, 0.715]], "relaxed_in": "r²SCAN", "starting_structure": "a calculated one from the Open Quantum Materials Database"}, "ground_state": {"method": "r²SCAN", "program": "dft", "energy_above_hull_meV_per_atom": 30, "magnetic_order": "antiferromagnetic"}, "notes_on_the_results": {"notes": ["With 2% less and more volume (steps of 0.02 in ln V), and the shape and atoms relaxed, in the same magnetic order, the pressure changes by +4.87 and −4.52 GPa, which is a bulk modulus of 235 GPa. Each 1% of volume changes a by 0.37%, b by 0.25% and c by 0.38%, and the angles too.", "The integral of the spin density's size, which is 0.87 μB per atom, changes by −4.52% when squeezed and by +4.09% when stretched, so d ln m/d ln V is 2.15."]}, "run_times": {"this_property": ["r²SCAN relaxation in a fixed cell, 7 runs (16 atoms, 648 k-points, spin-polarised): from 44 s (3 steps) to 1.7 min (4 steps) on 16 vCPUs (AMD EPYC), summing to 7.9 min."]}}